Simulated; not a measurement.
{"fragment": "cyclo[CCCCHCHCH]", "formula": "C6H3", "face": "Ru(10-15)", "about": "Part of a network of reactions for the thermal atomic layer deposition of Ru on itself. The slab was cut from the crystal at rev-vdW-DF2's lattice (a = 2.711, c = 4.276 Å), and is 7.2 Å thick, with its lowest 50% of atoms held. It has narrow (0001) terraces, between steps of both close-packed sorts. In rev-vdW-DF2's tests of this slab with Cl, CO and an adatom, a finer k-mesh than the energies' moved an energy of adsorption by up to 0.01 eV (0.6%), a wider cell (where the site was the same) by 0.01 eV (0.6%), and more held layers by 0.13 eV (7.0%), where the percentages are of those energies' mean size.", "method": "Plane-wave PAW DFT. rev-vdW-DF2 made the structures and vibrations, from starts that learned potentials proposed, and r²SCAN+rVV10, optB88-vdW and RPBE are single points on those structures. optB88-vdW is close kin to rev-vdW-DF2, so their agreement shows little, and RPBE has no dispersion, so it binds large fragments too weakly. A star marks what is adsorbed. Each fragment is alone in its cell on a clean face, where a film that grows is crowded and rough. Energies are electronic, with no zero-point energy unless they say so. The slab is Ru80, with its lowest 40 atoms held, in a cell of 1.35 nm² by 25 Å, with a dipole correction. Its k-mesh is 2×2 shifted for structures and 3×3 for energies, which are extrapolated from a Gaussian smearing of 0.2 eV. Each energy had a search for lower electronic states. rev-vdW-DF2's also tested for a magnet, and the other methods have spin only where it found one. Free molecules and solids were relaxed in rev-vdW-DF2 too, in cells and meshes of their own, and each method has one cutoff for them and the slab. Atoms count as bonded within 1.22 times the sum of their covalent radii plus 0.1 Å, and hollows of different stacking aren't told apart. Wavenumbers are with the slab held still, so by the reduced mass the stretch of a bond to one of its atoms is too low, by up to about half where that atom is much the lighter.", "search": "The learned potential PET-MAD relaxed 112 starts, which were made by docking it at random sites. It then tried 96 changes to the lowest. Another learned potential relaxed 144 more starts. DFT relaxed 5 of the proposed structures.", "known_errors": ["Against 9 binding energies of H, O and small molecules on Ru, Rh and Ir, derived from measurements, the mean absolute error was 0.33 eV (29% of the mean size) in rev-vdW-DF2, 0.49 (43%) in r²SCAN+rVV10, 0.33 (29%) in optB88-vdW and 0.29 (25%) in RPBE. In rev-vdW-DF2, all of them were too strong. RPBE's error is mostly that of NH₃ and two alkanes, which it binds too weakly or not at all. In rev-vdW-DF2, 7 differences between them of over 0.2 eV (0.61 on average) were 25% off, and 100% had the right sign. So rev-vdW-DF2 missed our pass mark (0.2 eV and 25%, with differences under 50% off and 85% right in sign). Trends between faces are barely tested. No measured case had a halogen, a precursor or a large ligand, or was on Mo or a compound.", "A random 75 early fragments were searched again, about three times as hard and from another seed. In rev-vdW-DF2 that found a state over 0.1 eV lower (3% of a mean formation energy) in 6 of them, by at most 0.8 eV. The larger ones among them had had about 50 to 65 starts on PET-MAD, where later ones have 112."], "first_starts_that_became_something_else_on_PET-MAD": {"cyclo[CCCCHCCH]* + H*": 2, "CCHCH(C)CHC*": 1, "cyclo[CCCCCHCH]* + H*": 1}, "formation_energy_eV": {"reaction": "6 CH4(g) → cyclo[CCCCHCHCH]* + 10.5 H2(g)", "rev-vdW-DF2": 5.9, "r²SCAN+rVV10": 6.66, "optB88-vdW": 6.04, "RPBE": 7.96, "range": "2.06 eV, 31% of their mean size (0.76 eV without RPBE)", "signs": "agree"}, "in_rev-vdW-DF2": {"bonded": "C to 3 Ru (×2); C to 2 Ru; C to 1 Ru", "bonds_to_the_slab_Å": {"C1–Ru(s)": [2.1, 2.22, 2.25], "C2–Ru(s)": [2.04, 2.22], "C3–Ru(s)": [2.36], "C9–Ru(s)": [2.14, 2.21, 2.39]}, "own_bonds_Å": {"C1–C2": 1.45, "C2–C3": 1.43, "C3–H4": 1.09, "C3–C5": 1.43, "C5–H6": 1.09, "C5–C7": 1.38, "C7–H8": 1.09, "C1–C9": 1.45, "C7–C9": 1.44}, "bader_charge_e": -0.97, "bader_charges_e": {"C1": -0.38, "C2": -0.26, "C3": -0.11, "H4": 0.05, "C5": -0.02, "H6": 0.04, "C7": 0.0, "H8": 0.04, "C9": -0.34}, "work_function_eV": {"clean": 4.87, "with_it": 4.55}, "d_band_centre_of_the_bonded_atoms_when_clean_eV": -1.46, "largest_move_of_a_slab_atom_Å": 0.14, "wavenumbers_cm-1": "103 154 195 226 236 301 405 470 561 606 660 705 807 829 918 937 980 1023 1140 1192 1214 1320 1400 1462 3056 3071 3087", "poses_and_their_eV_above_it_on_the_structures_mesh": [["C to 3 Ru (×2); C to 2 Ru; C to 1 Ru", 0.0], ["C to 2 Ru (×3); C to 1 Ru (×2)", 0.11], ["C to 3 Ru (×2); C to 2 Ru", 0.13]], "structure_Å": "C1 0.00 0.00 0.15; C2 1.18 0.44 0.87; C3 1.62 -0.39 1.96; H4 2.46 -0.07 2.58; C5 0.77 -1.43 2.45; H6 1.08 -1.96 3.36; C7 -0.41 -1.77 1.83; H8 -1.04 -2.56 2.25; C9 -0.76 -1.16 0.58; Ru(s) 0.06 1.56 -1.46; Ru(s) 0.40 -1.22 -1.51; Ru(s) -2.08 -0.01 -0.64; Ru(s) 2.34 1.79 -0.11; Ru(s) 2.70 -0.89 -0.07; Ru(s) -1.71 -2.69 -0.70"}, "run_times": ["a search for a fragment's poses with the learned potential PET-MAD (89 atoms): 1,213 s on 16 vCPUs (Intel Xeon).", "relaxations with a learned potential, and not DFT (89 atoms): 25 s on one shared H100.", "rev-vdW-DF2 relaxation of a slab, 6 runs (80 to 89 atoms): 45 to 364 s each on 16 vCPUs (AMD EPYC, Intel Xeon).", "rev-vdW-DF2 single point on a slab, with a search for lower electronic states, 3 runs (80 to 89 atoms): 31 to 514 s each on 16 vCPUs (AMD EPYC).", "r²SCAN+rVV10 single point on a slab, with a search for lower electronic states, 2 runs (80 to 89 atoms): 170 to 399 s each on 16 vCPUs (AMD EPYC).", "optB88-vdW single point on a slab, with a search for lower electronic states, 2 runs (80 to 89 atoms): 45 to 231 s each on 16 vCPUs (AMD EPYC, Intel Xeon).", "RPBE single point on a slab, with a search for lower electronic states, 2 runs (80 to 89 atoms): 39 to 207 s each on 16 vCPUs (AMD EPYC, Intel Xeon).", "rev-vdW-DF2 force constants of an adsorbate by finite differences in the DFT code, 2 runs (89 atoms): 691 to 1,661 s each on 16 vCPUs (AMD EPYC, Intel Xeon)."]}